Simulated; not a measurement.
{"formula": "BaSrMo2O8", "space_group": "I-4m2", "property": "lattice thermal conductivity", "of": {"temperature_K": 300}, "method": {"name": "the phonons' Boltzmann equation with three-phonon, four-phonon and isotope scattering, and wave-like tunnelling between branches, on forces from r²SCAN", "program": "The DFT code, phono3py 4.13 and FourPhonon 1.3, with our own scripts for the force constants", "known_error": "In our tests near 300 K, some in PBEsol, crystals that were too anharmonic for this method or had imaginary modes came out at 0.3 to 4 times the measured value."}, "notes": ["Ba and Sr are ordered here on sites with like surroundings, over which a real sample may mix them at random. The conductivity is the ordered model's. Scattering by disorder is left out, so the disordered alloy's may be several times lower, above all where it mixes unlike masses.", "An element's sites are numbered in the order in which the structure lists them.", "Wavevectors q are in the reciprocal axes of the conventional cell.", "The remaining notes are on the crystal's structure and ground state.", "In a wide-gap oxide of Ti, V, Nb, Ta, Mo or W, the gap in r²SCAN is typically 0 to 15% below the measured edge of absorption, by our tests."], "caution": "Some of these results are doubtful; see the notes after them.", "values": {"conductivity_W_per_m_K": null}, "structure": {"cell": {"a": 7.859, "c": 6.988}, "sites": [["Ba", "2a", 0, 0, 0], ["Sr", "2c", 0, 0.5, 0.25], ["Mo", "2b", 0, 0, 0.5], ["Mo", "2d", 0, 0.5, 0.75], ["O", "8i", 0.18, 0, 0.6526], ["O", "8i", 0.3255, 0, 0.0907]], "relaxed_in": "r²SCAN", "starting_structure": "a calculated one from the Alexandria database"}, "ground_state": {"method": "r²SCAN", "program": "dft", "energy_above_hull_meV_per_atom": 50, "magnetic_order": "none"}, "notes_on_the_results": {"notes": ["The conductivity isn't settled, since the calculation gives its phonons a mean width of 10.8% of their frequencies, which is too wide for the method, whose limit is 8%. That width may be the method's error, since the crystal has stiff bonds, with phonons up to 937 cm⁻¹, and where such bonds swing, as in a molecular ion, this method can overstate four-phonon scattering. Without four-phonon scattering, whose calculated rates are unsure once they are so high, the mean width would be 3.5%. The fitted force constants give no imaginary phonon.", "The solution itself came to 1.23 W/(m K), as a mean over directions. That and the figures below may be far off, and count as no values. In our tests, crystals that were too anharmonic mostly came out at 0.4 to 0.9 times their measured conductivities, but CuI at 4 times. The force constants were fitted to the forces in 118 randomly displaced supercells, with Born charges found by perturbation theory with r²SCAN.", "By direction, the solution came to 1.17 W/(m K) in the plane of a and b, and 1.35 along c.", "The heat capacity is 1.78 MJ/(m³ K). In displacements as large as classical thermal motion's, the cubic forces are 15% of the harmonic ones. The strongest bonds set that figure, which says little of a loosely held atom. Over all the modes, most of which carry little heat, the phonons' widths are on average 10.8% of their frequencies, and would be 3.5% without four-phonon scattering. Four-phonon collisions make 41% of the scattering of those that carry the heat.", "Half of the heat is carried by phonons below 39 cm⁻¹, and nine tenths below 151, in a spectrum that reaches 937 and whose widest gap runs from 408 to 818. Half is carried by free paths of over 8.1 nm, in modes that hold 1.2% of the heat capacity. Half is carried by phonons that are faster than 2.6 km/s, and half by those that live longer than 2.8 ps. These medians follow whichever modes still carry the heat, so more scattering can raise them.", "By frequency, in steps of 50 cm⁻¹ from zero, the shares of the heat are 64, 19, 7, 3, 0, 1 and 3%, with 3% above 350. By branch, counted from the lowest at each wavevector, the first 6 carry 28, 31, 13, 2, 3 and 5%, and the other 30 together 19%.", "These are the 8 modes with the largest shares of the heat on this mesh of 686 wavevectors, each with its number of equivalent wavevectors, its frequency, speed and lifetime, and their joint share: branch 2 at q = (1/7, 0, 0), ×4, 12 cm⁻¹, 2.0 km/s, 65 ps, 5.9%; branch 3 at q = (1/7, 0, 0), ×4, 31 cm⁻¹, 4.8 km/s, 9.1 ps, 4.7%; branch 2 at q = (2/7, 1/7, 0), ×8, 31 cm⁻¹, 4.3 km/s, 6.3 ps, 3.6%; branch 1 at q = (5/7, 1/7, 1/7), ×16, 37 cm⁻¹, 3.8 km/s, 3.3 ps, 2.6%; branch 3 at q = (0, 0, 1/7), ×2, 39 cm⁻¹, 5.6 km/s, 5.6 ps, 2.3%; branch 1 at q = (4/7, 1/7, 1/7), ×16, 36 cm⁻¹, 3.8 km/s, 2.8 ps, 2.3%; branch 2 at q = (1/7, 0, 1/7), ×8, 29 cm⁻¹, 3.3 km/s, 5.2 ps, 2.2%; branch 1 at q = (1/7, 0, 1/7), ×8, 14 cm⁻¹, 1.9 km/s, 15 ps, 2.2%. The modes nearest Γ also stand for the longer waves that the mesh misses, so their shares, and those of the lowest frequencies, depend on the mesh. The four-phonon rates are sampled at random, so the lifetime and share of a mode that is scattered mostly that way can be far off.", "It would be 88% higher without four-phonon scattering, the same with one isotope of each element, and the same by relaxation times. The rise without four-phonon scattering is more than those collisions' share suggests, partly since it rests on modes with little other scattering, which are sampled coarsely. Tunnelling between modes gives 28% of it, or 0.35 W/(m K), which is left out of the shares of the heat above. Our own correction for the longest sound waves, which phono3py's mesh samples poorly, gives 8% of the conductivity. In grains of 100 nm, whose walls scatter every phonon, it is 1.10 W/(m K), or 89% as much. That includes 0.35 W/(m K) of tunnelling, which was calculated again with the walls' scattering added to the modes' widths. Of the heat in those grains, tunnelling aside, half is carried below 42 cm⁻¹ and nine tenths below 170, and the lowest three branches carry 67%. With tunnelling, the conductivity within such a grain is 1.03 W/(m K) along a, 1.03 along b and 1.25 along c. Tunnelling isn't calculated again for the mean values without four-phonon scattering and with one isotope of each element, but is held at 0.35 W/(m K).", "By the fitted force constants, the lowest optical mode at Γ is 47 cm⁻¹, moving the atoms mostly perpendicular to c, with 100% of its kinetic energy on O (78% on O2 and 22% on O1); and the lowest mode of the waves that double the cell, at the zone-boundary point q = (0, 0, 1), is 19 cm⁻¹, moving the atoms mostly perpendicular to c, with 33% of its kinetic energy on Mo (22% on Mo2 and 11% on Mo1), 31% on Ba, 21% on O (13% on O2) and 15% on Sr. Under 40 cm⁻¹ the fit can be off by tens of cm⁻¹, and can hide a weak instability. A mode can be low because its atoms are heavy, so these shares needn't show which atom is held most loosely.", "At 300 K its phonons are strongly damped. Heat then also shifts their frequencies, which is left out, and can change the value by a third or more. The widths and the four-phonon share may be too high, and the conductivity too low, since the crystal has stiff bonds, with phonons up to 937 cm⁻¹, and where such bonds swing, as in a molecular ion, this method can overstate four-phonon scattering.", "A separate calculation of its harmonic spectrum, by frozen waves, found no imaginary mode at its own wavevectors."]}, "run_times": {"this_property": ["Drawing of randomly displaced supercells: 1 s on 4 vCPUs (AMD EPYC).", "r²SCAN single point, 60 runs: from 5 s (60 atoms, 4 k-points) to 18 s (60 atoms, 9 k-points) on 16 vCPUs (AMD EPYC), summing to 9.5 min.", "r²SCAN single point, 62 runs: from 10 s (48 atoms, 2 k-points) to 19 s (36 atoms, 2×2×2 k-mesh) on 4 vCPUs (AMD EPYC), summing to 15 min.", "r²SCAN DFPT permittivity and Born charges with their ground state (12 atoms, 45 k-points, further k-points of its own for the field's response): 19 s on 4 vCPUs (AMD EPYC).", "phono3py and FourPhonon, phonon Boltzmann transport with three-phonon scattering and randomly sampled four-phonon processes, after a fit of force constants to given forces (12 atoms, 686 three-phonon q-points): 4.2 min on 16 vCPUs (AMD EPYC).", "Together these used 4.7 vCPU-hours."]}}